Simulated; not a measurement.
{"formula": "Rb2Ce(BO3)2", "space_group": "R-3m", "property": "band gap", "method": {"name": "HSE06, without phonons or spin–orbit coupling, but for the values that name the coupling", "program": "dft", "known_error": "In our three tests on gaps that end in an empty f level, HSE06 without spin–orbit coupling lay 0 to 1.1 eV above the measured optical gap."}, "notes": ["Coordinates of k are in the reciprocal axes of the conventional cell."], "structure": {"cell": {"a": 5.534, "c": 18.742}, "sites": [["Rb", "6c", 0, 0, 0.2091], ["Ce", "3a", 0, 0, 0], ["B", "6c", 0, 0, 0.4041], ["O", "18h", 0.144, 0.856, 0.5954]], "relaxed_in": "r²SCAN", "starting_structure": "a calculated one from the Alexandria database"}, "values": {"band_gap_eV": 3.12, "gap_type": "direct", "valence_top_at": "Γ", "conduction_bottom_at": "Γ", "least_direct_gap_eV": 3.12, "band_gap_with_spin_orbit_eV": 3.04}, "ground_state": {"method": "r²SCAN", "program": "dft", "energy_above_hull_meV_per_atom": 19, "band_gap_eV": 1.57, "magnetic_order": "none"}, "notes_on_the_results": {"notes": ["The conduction bands are as low at the zone-boundary point k = (0, 0, 1.5), to within 0.01 eV.", "The gap with spin–orbit coupling is HSE06's, less the 0.08 eV that the coupling takes from the gap in r²SCAN on this structure."]}, "run_times": {"this_property": ["HSE06 single point (11 atoms, 4×4×4 k-mesh): 15 s on 16 vCPUs (Intel Xeon).", "r²SCAN+SOC single point with band energies (11 atoms, 4×4×4 k-mesh, with a search for the band edges over many further k-points): 8 s on 16 vCPUs (Intel Xeon).", "Together these used 6.1 vCPU-minutes.", "Of these, the runs added for a study of the band edges with spin–orbit coupling (methods run: r²SCAN+SOC) used 2.1 vCPU-minutes.", "A calculation may also rest on runs that weren't added for it."]}}